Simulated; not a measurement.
{"material": "Ge/Si₀.₁₅₆₂₅Ge₀.₈₁₂₅Sn₀.₀₃₁₂₅ on Ge(110)", "family": "junctions of silicon, germanium and tin", "design": {"substrate": "Ge", "face": "110", "first": "Ge", "second": "Si0.15625Ge0.8125Sn0.03125"}, "junction": "Ge/Si₀.₁₅₆₂₅Ge₀.₈₁₂₅Sn₀.₀₃₁₂₅ on Ge(110)", "substrate": "Ge", "face": "110", "method": "VASP. Each layer is strained to the substrate's lattice and relaxed in r²SCAN+rVV10. Its band edges are HSE06's, plus the shift that spin–orbit coupling gives the valence edge in r²SCAN. A superlattice of the two, relaxed in r²SCAN, lines them up. An alloy's conduction edge is the centre of its lowest unfolded valley. Its valence edge comes from the centre of its cell's three top levels, split again by the standard three-band formula, with its parents' calculated splitting under this strain and the cell's own strength of spin–orbit coupling.", "check_against_measurements": {"summary": "Against 19 measured junctions on (001), the barrier for holes missed by 0.10 eV on average, which passed narrowly. Most were measured by only one laboratory each, 17 have pure silicon as one side, and only three differ in tin, by up to 10%. The four barriers for electrons all join silicon to alloys with at most 35% germanium, so those in germanium-rich or tin alloys are unchecked, as are junctions of germanium with its tin alloys, the (110) face and the gaps.", "properties": {"barrier for holes": {"bar": "met", "least_change_taken_as_resolved": "0.2 eV"}, "barrier for electrons": {"bar": "missed, with only four measured junctions against the six needed, though those were 0.05 eV off on average", "least_change_taken_as_resolved": "0.2 eV"}}}, "limits": "The atoms are at rest and the interfaces abrupt. Each layer is taken as coherent and uniform, whether or not it could be grown so. This method's gaps are mostly too small, by up to about 0.3 eV in cubic III–V compounds, 0.5 in cubic II–VI ones and 0.9 in ZnO, so it can close a narrow gap that is really open. Against the centre of the top levels in cells of 256 atoms, in r²SCAN without spin–orbit coupling, an alloy's valence edge was mostly within 0.04 eV, but up to 0.12 too low in alloys of very unlike anions, whose highest, partly localised level lay up to 0.18 above it. The small cell also mixes the valleys, so the conduction edge can lie 0.3 eV above the cell's lowest level, and is then uncertain by about 0.1.", "definition": "A barrier is the step in energy that a carrier meets in passing from the first layer into the second, as the mean of the superlattice's two interfaces. For electrons it is the second layer's conduction edge less the first's, and for holes the first layer's valence edge less the second's.", "barriers_eV": {"HSE06": {"electrons": 0.003, "holes": 0.072}, "HSE06 with spin–orbit coupling": {"electrons": 0.003, "holes": 0.081}}, "alignment_as_calculated": "of type I, with both carriers in the first layer, though its smaller barrier is near enough to zero for the method's error to change the type", "first_layer": {"material": "Ge", "cell": "four atoms", "unstrained_a_by_Vegards_law_A": 5.65, "mean_strain_in_plane_percent": 0.0, "strain_along_growth_axis_percent": -0.0, "mean_tensile_stress_in_plane_GPa": -0.1, "mean_bond_lengths_A": {"Ge–Ge": 2.447}, "band_gap_eV": {"HSE06": 0.812, "HSE06 with spin–orbit coupling": 0.716}, "HSE06_valleys_above_conduction_edge_eV": {"L": [-0.0, -0.0, 0.0, 0.0], "Γ": [0.09], "Δ": [0.24, 0.24, 0.24], "X": [0.44, 0.44, 0.44]}, "r2SCAN_splitting_of_top_two_valence_bands_eV": 0.0, "structure_before_relaxing": {"cell_A": [[3.995, 0.0, 0.0], [0.0, 5.65, 0.0], [0.0, 0.0, 3.995]], "symbols": ["Ge", "Ge", "Ge", "Ge"], "positions_A": [[0.0, 0.0, 0.999], [0.0, 1.412, 2.996], [1.998, 2.825, 2.996], [1.998, 4.238, 0.999]]}, "structure_after_relaxing": {"cell_A": [[3.995, 0.0, 0.0], [0.0, 5.65, 0.0], [0.0, 0.0, 3.995]], "symbols": ["Ge", "Ge", "Ge", "Ge"], "positions_A": [[0.0, 0.0, 0.999], [0.0, 1.412, 2.996], [1.998, 2.825, 2.996], [1.998, 4.238, 0.999]]}}, "second_layer": {"material": "Si0.15625Ge0.8125Sn0.03125", "cell": "one special quasirandom structure of 32 atoms", "unstrained_a_by_Vegards_law_A": 5.644, "mean_strain_in_plane_percent": 0.11, "strain_along_growth_axis_percent": -0.09, "mean_tensile_stress_in_plane_GPa": 0.3, "mean_bond_lengths_A": {"Ge–Ge": 2.45, "Ge–Sn": 2.571, "Si–Ge": 2.41, "Si–Si": 2.384, "Si–Sn": 2.535}, "band_gap_eV": {"HSE06": 0.887, "HSE06 with spin–orbit coupling": 0.801}, "HSE06_valleys_above_conduction_edge_eV": {"L": [0.0, 0.02, 0.03, 0.04], "Δ": [0.12, 0.12, 0.1], "X": [0.2, 0.23, 0.22], "Γ": [0.28]}, "splitting_of_top_two_valence_bands_from_its_parents_under_this_strain_eV": 0.008, "small_cells_own_highest_level_above_the_valence_edge_eV": 0.01, "structure_before_relaxing": {"cell_A": [[7.99, 0.0, 0.0], [0.0, 11.3, 0.0], [0.0, 0.0, 7.977]], "symbols": ["Ge", "Si", "Ge", "Si", "Ge", "Ge", "Ge", "Ge", "Ge", "Si", "Ge", "Ge", "Ge", "Si", "Ge", "Ge", "Ge", "Ge", "Sn", "Ge", "Ge", "Ge", "Ge", "Ge", "Si", "Ge", "Ge", "Ge", "Ge", "Ge", "Ge", "Ge"], "positions_A": [[0.0, 0.0, 0.997], [0.0, 1.412, 2.991], [1.998, 2.825, 2.991], [1.998, 4.238, 0.997], [0.0, 0.0, 4.985], [0.0, 1.412, 6.98], [1.998, 2.825, 6.98], [1.998, 4.238, 4.985], [0.0, 5.65, 0.997], [0.0, 7.062, 2.991], [1.998, 8.475, 2.991], [1.998, 9.888, 0.997], [0.0, 5.65, 4.985], [0.0, 7.062, 6.98], [1.998, 8.475, 6.98], [1.998, 9.888, 4.985], [3.995, 0.0, 0.997], [3.995, 1.412, 2.991], [5.993, 2.825, 2.991], [5.993, 4.238, 0.997], [3.995, 0.0, 4.985], [3.995, 1.412, 6.98], [5.993, 2.825, 6.98], [5.993, 4.238, 4.985], [3.995, 5.65, 0.997], [3.995, 7.062, 2.991], [5.993, 8.475, 2.991], [5.993, 9.888, 0.997], [3.995, 5.65, 4.985], [3.995, 7.062, 6.98], [5.993, 8.475, 6.98], [5.993, 9.888, 4.985]]}, "structure_after_relaxing": {"cell_A": [[7.99, 0.0, 0.0], [0.0, 11.3, 0.0], [0.0, 0.0, 7.975]], "symbols": ["Ge", "Si", "Ge", "Si", "Ge", "Ge", "Ge", "Ge", "Ge", "Si", "Ge", "Ge", "Ge", "Si", "Ge", "Ge", "Ge", "Ge", "Sn", "Ge", "Ge", "Ge", "Ge", "Ge", "Si", "Ge", "Ge", "Ge", "Ge", "Ge", "Ge", "Ge"], "positions_A": [[0.02, -0.001, 1.007], [0.095, 1.349, 2.982], [1.972, 2.831, 2.957], [2.011, 4.265, 0.999], [0.024, 0.006, 4.974], [0.006, 1.431, 6.987], [1.998, 2.861, 7.009], [1.984, 4.241, 4.98], [0.039, 5.694, 0.984], [0.004, 7.059, 2.986], [1.974, 8.445, 2.987], [1.987, 9.857, 0.983], [0.016, 5.718, 4.999], [0.017, 7.077, 6.984], [1.967, 8.45, 6.982], [1.99, 9.851, 4.998], [3.981, -0.037, 0.982], [3.905, 1.343, 2.987], [6.016, 2.813, 2.986], [5.973, 4.345, 0.92], [3.976, -0.032, 4.999], [3.99, 1.422, 6.982], [5.993, 2.847, 6.985], [6.005, 4.322, 5.063], [3.954, 5.645, 0.985], [3.99, 7.035, 2.959], [6.016, 8.44, 2.983], [6.008, 9.881, 1.001], [3.978, 5.666, 4.995], [3.971, 7.057, 7.009], [6.019, 8.446, 6.987], [6.004, 9.875, 4.98]]}}, "superlattice_before_relaxing": {"cell_A": [[7.99, 0.0, 0.0], [0.0, 11.3, 0.0], [0.0, 0.0, 31.931]], "symbols": ["Ge", "Ge", "Ge", "Ge", "Ge", "Ge", "Ge", "Ge", "Ge", "Ge", "Ge", "Ge", "Ge", "Ge", "Ge", "Ge", "Ge", "Ge", "Ge", "Ge", "Ge", "Ge", "Ge", "Ge", "Ge", "Ge", "Ge", "Ge", "Ge", "Ge", "Ge", "Ge", "Ge", "Ge", "Ge", "Ge", "Ge", "Ge", "Ge", "Ge", "Ge", "Ge", "Ge", "Ge", "Ge", "Ge", "Ge", "Ge", "Ge", "Ge", "Ge", "Ge", "Ge", "Ge", "Ge", "Ge", "Ge", "Ge", "Ge", "Ge", "Ge", "Ge", "Ge", "Ge", "Ge", "Si", "Ge", "Si", "Ge", "Ge", "Ge", "Ge", "Ge", "Si", "Ge", "Ge", "Ge", "Si", "Ge", "Ge", "Ge", "Ge", "Sn", "Ge", "Ge", "Ge", "Ge", "Ge", "Si", "Ge", "Ge", "Ge", "Ge", "Ge", "Ge", "Ge", "Ge", "Si", "Ge", "Si", "Ge", "Ge", "Ge", "Ge", "Ge", "Si", "Ge", "Ge", "Ge", "Si", "Ge", "Ge", "Ge", "Ge", "Sn", "Ge", "Ge", "Ge", "Ge", "Ge", "Si", "Ge", "Ge", "Ge", "Ge", "Ge", "Ge", "Ge"], "positions_A": [[7.99, 0.0, 0.999], [7.99, 1.412, 2.996], [1.998, 2.825, 2.996], [1.998, 4.238, 0.999], [7.99, 0.0, 4.994], [7.99, 1.412, 6.992], [1.998, 2.825, 6.992], [1.998, 4.238, 4.994], [7.99, 0.0, 8.989], [7.99, 1.412, 10.987], [1.998, 2.825, 10.987], [1.998, 4.238, 8.989], [7.99, 0.0, 12.984], [7.99, 1.412, 14.982], [1.998, 2.825, 14.982], [1.998, 4.238, 12.984], [7.99, 5.65, 0.999], [7.99, 7.062, 2.996], [1.998, 8.475, 2.996], [1.998, 9.888, 0.999], [7.99, 5.65, 4.994], [7.99, 7.062, 6.992], [1.998, 8.475, 6.992], [1.998, 9.888, 4.994], [7.99, 5.65, 8.989], [7.99, 7.062, 10.987], [1.998, 8.475, 10.987], [1.998, 9.888, 8.989], [7.99, 5.65, 12.984], [7.99, 7.062, 14.982], [1.998, 8.475, 14.982], [1.998, 9.888, 12.984], [3.995, 0.0, 0.999], [3.995, 1.412, 2.996], [5.993, 2.825, 2.996], [5.993, 4.238, 0.999], [3.995, 0.0, 4.994], [3.995, 1.412, 6.992], [5.993, 2.825, 6.992], [5.993, 4.238, 4.994], [3.995, 0.0, 8.989], [3.995, 1.412, 10.987], [5.993, 2.825, 10.987], [5.993, 4.238, 8.989], [3.995, 0.0, 12.984], [3.995, 1.412, 14.982], [5.993, 2.825, 14.982], [5.993, 4.238, 12.984], [3.995, 5.65, 0.999], [3.995, 7.062, 2.996], [5.993, 8.475, 2.996], [5.993, 9.888, 0.999], [3.995, 5.65, 4.994], [3.995, 7.062, 6.992], [5.993, 8.475, 6.992], [5.993, 9.888, 4.994], [3.995, 5.65, 8.989], [3.995, 7.062, 10.987], [5.993, 8.475, 10.987], [5.993, 9.888, 8.989], [3.995, 5.65, 12.984], [3.995, 7.062, 14.982], [5.993, 8.475, 14.982], [5.993, 9.888, 12.984], [0.02, 11.299, 16.988], [0.095, 1.349, 18.962], [1.972, 2.831, 18.938], [2.011, 4.265, 16.979], [0.024, 0.006, 20.954], [0.006, 1.431, 22.967], [1.998, 2.861, 22.99], [1.984, 4.241, 20.961], [0.039, 5.694, 16.965], [0.004, 7.059, 18.967], [1.974, 8.445, 18.967], [1.987, 9.857, 16.964], [0.016, 5.718, 20.979], [0.017, 7.077, 22.965], [1.967, 8.45, 22.962], [1.99, 9.851, 20.978], [3.981, 11.263, 16.963], [3.905, 1.343, 18.968], [6.016, 2.813, 18.966], [5.973, 4.345, 16.9], [3.976, 11.268, 20.98], [3.99, 1.422, 22.963], [5.993, 2.847, 22.965], [6.005, 4.322, 21.043], [3.954, 5.645, 16.966], [3.99, 7.035, 18.94], [6.016, 8.44, 18.963], [6.008, 9.881, 16.982], [3.978, 5.666, 20.976], [3.971, 7.057, 22.99], [6.019, 8.446, 22.967], [6.004, 9.875, 20.961], [0.02, 11.299, 24.963], [0.095, 1.349, 26.937], [1.972, 2.831, 26.913], [2.011, 4.265, 24.954], [0.024, 0.006, 28.929], [0.006, 1.431, 30.942], [1.998, 2.861, 30.965], [1.984, 4.241, 28.936], [0.039, 5.694, 24.94], [0.004, 7.059, 26.942], [1.974, 8.445, 26.942], [1.987, 9.857, 24.939], [0.016, 5.718, 28.954], [0.017, 7.077, 30.94], [1.967, 8.45, 30.937], [1.99, 9.851, 28.953], [3.981, 11.263, 24.938], [3.905, 1.343, 26.943], [6.016, 2.813, 26.941], [5.973, 4.345, 24.875], [3.976, 11.268, 28.955], [3.99, 1.422, 30.938], [5.993, 2.847, 30.94], [6.005, 4.322, 29.018], [3.954, 5.645, 24.941], [3.99, 7.035, 26.915], [6.016, 8.44, 26.938], [6.008, 9.881, 24.957], [3.978, 5.666, 28.951], [3.971, 7.057, 30.965], [6.019, 8.446, 30.942], [6.004, 9.875, 28.936]]}, "superlattice_after_relaxing": {"cell_A": [[7.99, 0.0, 0.0], [0.0, 11.3, 0.0], [0.0, 0.0, 31.931]], "symbols": ["Ge", "Ge", "Ge", "Ge", "Ge", "Ge", "Ge", "Ge", "Ge", "Ge", "Ge", "Ge", "Ge", "Ge", "Ge", "Ge", "Ge", "Ge", "Ge", "Ge", "Ge", "Ge", "Ge", "Ge", "Ge", "Ge", "Ge", "Ge", "Ge", "Ge", "Ge", "Ge", "Ge", "Ge", "Ge", "Ge", "Ge", "Ge", "Ge", "Ge", "Ge", "Ge", "Ge", "Ge", "Ge", "Ge", "Ge", "Ge", "Ge", "Ge", "Ge", "Ge", "Ge", "Ge", "Ge", "Ge", "Ge", "Ge", "Ge", "Ge", "Ge", "Ge", "Ge", "Ge", "Ge", "Si", "Ge", "Si", "Ge", "Ge", "Ge", "Ge", "Ge", "Si", "Ge", "Ge", "Ge", "Si", "Ge", "Ge", "Ge", "Ge", "Sn", "Ge", "Ge", "Ge", "Ge", "Ge", "Si", "Ge", "Ge", "Ge", "Ge", "Ge", "Ge", "Ge", "Ge", "Si", "Ge", "Si", "Ge", "Ge", "Ge", "Ge", "Ge", "Si", "Ge", "Ge", "Ge", "Si", "Ge", "Ge", "Ge", "Ge", "Sn", "Ge", "Ge", "Ge", "Ge", "Ge", "Si", "Ge", "Ge", "Ge", "Ge", "Ge", "Ge", "Ge"], "positions_A": [[7.987, 0.009, 0.994], [7.989, 1.421, 2.994], [1.996, 2.835, 2.987], [1.994, 4.248, 0.985], [7.991, 0.008, 4.993], [7.99, 1.42, 6.993], [1.998, 2.834, 6.994], [1.998, 4.243, 4.991], [7.991, 0.005, 8.992], [7.988, 1.414, 10.995], [1.997, 2.827, 10.997], [1.997, 4.244, 8.997], [7.988, 0.015, 13.009], [7.996, 1.436, 15.013], [2.0, 2.863, 15.03], [2.0, 4.24, 12.998], [7.987, 5.673, 0.96], [7.992, 7.068, 2.98], [1.998, 8.484, 2.998], [1.994, 9.9, 1.006], [7.991, 5.657, 4.984], [7.992, 7.069, 6.986], [1.998, 8.482, 6.99], [1.998, 9.895, 4.994], [7.991, 5.661, 8.989], [7.991, 7.071, 10.994], [1.997, 8.488, 10.987], [1.997, 9.892, 8.986], [7.988, 5.646, 12.987], [8.002, 7.064, 14.983], [1.999, 8.468, 14.951], [2.0, 9.906, 12.98], [3.999, 0.003, 0.99], [3.997, 1.42, 2.989], [5.995, 2.835, 3.013], [5.998, 4.241, 1.023], [3.995, 0.009, 4.99], [3.996, 1.42, 6.99], [5.993, 2.834, 6.992], [5.993, 4.247, 5.001], [3.994, 0.005, 8.988], [3.997, 1.417, 10.985], [5.993, 2.828, 10.967], [5.993, 4.248, 8.982], [3.996, 0.019, 12.995], [3.989, 1.424, 15.004], [5.989, 2.842, 14.956], [5.99, 4.233, 12.956], [3.999, 5.653, 0.994], [3.995, 7.068, 2.993], [5.994, 8.481, 2.993], [5.997, 9.885, 0.989], [3.995, 5.658, 4.994], [3.994, 7.069, 6.994], [5.993, 8.482, 6.991], [5.993, 9.895, 4.992], [3.995, 5.66, 8.996], [3.995, 7.073, 10.998], [5.993, 8.488, 10.997], [5.993, 9.893, 8.992], [3.997, 5.652, 12.992], [3.978, 7.04, 15.013], [5.988, 8.459, 15.001], [5.988, 9.891, 13.008], [0.023, 11.29, 16.995], [0.098, 1.341, 18.965], [1.973, 2.823, 18.947], [2.014, 4.256, 16.994], [0.024, -0.002, 20.954], [0.006, 1.425, 22.965], [1.998, 2.854, 22.988], [1.983, 4.237, 20.964], [0.043, 5.672, 17.002], [0.003, 7.052, 18.983], [1.972, 8.436, 18.964], [1.988, 9.844, 16.956], [0.016, 5.713, 20.99], [0.016, 7.07, 22.971], [1.966, 8.442, 22.964], [1.989, 9.843, 20.976], [3.976, 11.258, 16.972], [3.902, 1.335, 18.975], [6.016, 2.804, 18.948], [5.969, 4.342, 16.873], [3.976, 11.259, 20.984], [3.99, 1.415, 22.963], [5.993, 2.841, 22.965], [6.005, 4.313, 21.036], [3.95, 5.641, 16.969], [3.991, 7.029, 18.942], [6.017, 8.432, 18.966], [6.004, 9.881, 16.992], [3.978, 5.659, 20.975], [3.973, 7.05, 22.988], [6.02, 8.439, 22.967], [6.004, 9.867, 20.962], [0.019, 11.294, 24.958], [0.098, 1.347, 26.928], [1.972, 2.83, 26.901], [2.011, 4.259, 24.946], [0.026, -0.008, 28.905], [0.001, 1.408, 30.914], [1.995, 2.824, 30.92], [1.982, 4.238, 28.923], [0.04, 5.683, 24.938], [0.004, 7.049, 26.934], [1.973, 8.432, 26.94], [1.986, 9.852, 24.941], [0.019, 5.722, 28.951], [0.007, 7.075, 30.937], [1.964, 8.456, 30.968], [1.986, 9.832, 28.956], [3.981, 11.258, 24.938], [3.902, 1.339, 26.943], [6.017, 2.81, 26.966], [5.972, 4.334, 24.884], [3.974, 11.25, 28.945], [3.996, 1.41, 30.917], [5.996, 2.829, 30.968], [6.007, 4.326, 29.053], [3.953, 5.635, 24.934], [3.99, 7.024, 26.903], [6.017, 8.427, 26.927], [6.008, 9.875, 24.953], [3.975, 5.663, 28.943], [3.987, 7.079, 30.934], [6.024, 8.46, 30.924], [6.007, 9.871, 28.914]]}, "run_times": ["r²SCAN+rVV10 relaxation of a strained layer in VASP, 2 runs (4 to 32 atoms): 65 to 1,389 s each on 16 vCPUs (AMD EPYC, Intel Xeon).", "r²SCAN and HSE06 levels of a strained layer in VASP, 2 runs (4 to 32 atoms): 246 to 2,960 s each on 16 vCPUs (AMD EPYC, Intel Xeon).", "r²SCAN levels of a strained layer, without and with spin–orbit coupling, in VASP, 2 runs (4 to 32 atoms): 62 to 1,142 s each on 16 vCPUs (AMD EPYC, Intel Xeon).", "r²SCAN relaxation of the superlattice in VASP (128 atoms): 2,220 s on 60 vCPUs (AMD EPYC)."]}